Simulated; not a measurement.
{"formula": "TlFeVS3", "space_group": "P2_1/m", "property": "electric field gradients and quadrupole couplings", "method": {"name": "r²SCAN", "program": "dft", "known_error": "In our tests on 74 crystals, none a known magnet or with a U, 83 quadrupole couplings lay typically 10% from the measured ones, but small ones can be far off, and in four salts with nearly degenerate d orbitals Fe's Mössbauer splittings were mostly 1.6 to 3 times too large."}, "notes": ["The gradients are for atoms at rest. Vzz is the tensor's principal value of largest size. A coupling is the size of eQVzz/h, for the isotope's tabulated quadrupole moment Q (Stone, IAEA, INDC(NDS)-0833, 2021). A site's number counts its element's sites in the structure's order.", "Spin–orbit coupling is left out, which can move the gradients at and beside Tl. In our tests it moved some heavy elements' by next to nothing, and Bi's in Bi₂Se₃ by over half.", "We haven't compared a gradient at Tl with measurement, so the known error doesn't cover it.", "The gradients are those of the magnetic state, whose order, uneven filling of the orbitals or slight distortion can give a site a gradient or an asymmetry that the structure's symmetry forbids. Where it makes a site's atoms differ, the largest is given. An NQR line leaves out the hyperfine field of that order, which would split it.", "The remaining notes are on the crystal's structure and ground state.", "r²SCAN's large moments can open a gap in a chalcogenide or pnictide of Fe, Co or Ni that is really a metal, as FeSe is, though a real gap may also be over twice as wide.", "r²SCAN can choose the wrong magnetic order, or give one to a crystal that really has none."], "values": {"sites": {"Tl": {"Vzz_1e21_V_per_m2": 15.1, "asymmetry": 0.57}, "Fe": {"Vzz_1e21_V_per_m2": -8.52, "asymmetry": 0.39}, "V": {"Vzz_1e21_V_per_m2": 3.04, "asymmetry": 0.64, "Vzz_axis": "towards a neighbouring S", "isotope": "51V", "quadrupole_coupling_size_MHz": 3.82, "highest_NQR_line_MHz": 0.783}, "S1": {"Vzz_1e21_V_per_m2": 2.61, "asymmetry": 0.33, "isotope": "33S", "quadrupole_coupling_size_MHz": 4.38, "highest_NQR_line_MHz": 2.23}, "S2": {"Vzz_1e21_V_per_m2": 1.61, "asymmetry": 0.8, "isotope": "33S", "quadrupole_coupling_size_MHz": 2.7, "highest_NQR_line_MHz": 1.49}, "S3": {"Vzz_1e21_V_per_m2": 0.3, "asymmetry": 0.71, "isotope": "33S", "quadrupole_coupling_size_MHz": 0.509, "highest_NQR_line_MHz": 0.275}}}, "structure": {"cell": {"a": 8.042, "b": 3.624, "c": 9.468, "beta": 114.12}, "sites": [["Tl", "2e", 0.0231, 0.25, 0.2503], ["Fe", "2e", 0.4584, 0.25, 0.8746], ["V", "2e", 0.5409, 0.25, 0.343], ["S", "2e", 0.2456, 0.25, 0.6368], ["S", "2e", 0.3426, 0.25, 0.0615], ["S", "2e", 0.6526, 0.25, 0.6259]], "relaxed_in": "r²SCAN", "starting_structure": "a calculated one from the Open Quantum Materials Database"}, "ground_state": {"method": "r²SCAN", "program": "dft", "energy_above_hull_meV_per_atom": 14, "magnetic_order": "antiferromagnetic"}, "notes_on_the_results": {"notes": ["By Löwdin's projections, V's d orbitals hold 3.74 electrons, and dxy + dx²−y² − (dxz + dyz)/2 − dz² is +0.16, with z along the axis of Vzz. These counts move charge from anions to cations, so they compare only between sites with like neighbours, and to about 0.03 electron. A positive imbalance makes Vzz more positive, but uneven p orbitals, which aren't counted, often outweigh it."]}, "run_times": {"this_property": ["r²SCAN single point with electric field gradients (24 atoms, 96 k-points, spin-polarised): 72 s on 16 vCPUs (Intel Xeon).", "r²SCAN single point (24 atoms, 96 k-points, spin-polarised): 72 s on 16 vCPUs (Intel Xeon).", "Together these used 38 vCPU-minutes."]}}